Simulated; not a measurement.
{"formula": "AgPtO2", "space_group": "P2/m", "property": "point defect", "of": {"defect": "O vacancy", "site": ["O", "2m", 0.2666, 0, 0.3667]}, "method": {"name": "HSE06 supercell at one k-point, with the atoms held where r²SCAN left them after a search in PBEsol, and corrected for its size", "program": "VASP 6.6.1, with our DFT code for the band gap and the permittivities, and pydefect 0.10.1 for the correction", "known_error": "Seven anion vacancies' levels were 0.5 eV from measured ones on average."}, "notes": ["Charges from +2 to −2 were calculated, in a supercell of 72 atoms whose images lie 10.8 Å apart. There, at one mean-value k-point, away from Γ, VASP relaxed twelve defect structures with PBEsol, and then, with r²SCAN, the best at each charge that the defect held. A relaxation stops, often at its first step in the second functional, once it is predicted to gain under 4 meV more in the first or 8 meV in the second, and that gain is counted. One that runs out of steps may have up to 50 meV left. The size correction (after Kumagai and Oba) uses a static permittivity of 12.5 to 16.0 by axis. Of two sites it is on the one that is lowest at a charge of 0, by 0.66 eV in PBEsol. Its other charges were started only there, and on another site its levels may differ.", "VASP then ran HSE06 on three of the defect's structures and on the perfect cell, with the atoms held. Those are the states that were stable in r²SCAN or might become so, and the hybrid hasn't tested any other charge. The valence-band top is the perfect cell's highest level, moved by r²SCAN's step from its k-point to the true top, and the gap of 1.7 eV is HSE06's by our DFT code. These values leave out spin–orbit coupling, which hardly changes the ground state's gap.", "The remaining notes are on the crystal's structure and ground state.", "r²SCAN puts Cu's and Ag's filled d levels too high, so such a compound's gap is typically 0.8 to 1.5 eV too narrow, and can close."], "caution": "Some of these results are doubtful; see the notes after them.", "values": {"host_band_gap_eV": 1.66, "stable_charges": [0, -1, -2], "transition_levels": [{"charges": "0/-1", "above_valence_band_eV": 0.83, "below_conduction_band_eV": 0.83}, {"charges": "-1/-2", "above_valence_band_eV": 1.55, "below_conduction_band_eV": 0.11}]}, "structure": {"cell": {"a": 6.244, "b": 3.091, "c": 6.358, "beta": 117.71}, "sites": [["Ag", "1a", 0, 0, 0], ["Ag", "1c", 0, 0, 0.5], ["Pt", "1d", 0.5, 0, 0], ["Pt", "1h", 0.5, 0.5, 0.5], ["O", "2m", 0.2666, 0, 0.3667], ["O", "2n", 0.4119, 0.5, 0.769]], "relaxed_in": "r²SCAN", "starting_structure": "a calculated one from the Materials Project"}, "ground_state": {"method": "r²SCAN", "program": "our DFT code", "energy_above_hull_meV_per_atom": 23, "magnetic_order": "none"}, "notes_on_the_results": {"notes": ["As the Fermi level rises through the gap, the defect's charge goes from 0 to −1, then −2. (0/−1) lies 0.83 eV above the valence-band top and 0.83 eV below the conduction-band bottom. (−1/−2) lies 1.55 eV above the valence-band top and 0.11 eV below the conduction-band bottom. No positive state was found to be stable in the gap.", "Counting from the valence-band top, the study from r²SCAN's energies, in the same gap, has (0/−1) at 1.02 eV; (−1/−2) at 1.56 eV.", "At a charge of 0, its 2 nearest Pt (at first 2.02 Å away) move about 0.15 Å inwards, and its 2 nearest Ag (at first 2.14 to 2.19 Å away) move about 0.35 Å inwards. At a charge of −1, with one unpaired electron and 66% of the atoms' spin on two Pt, its 2 nearest Pt (at first 2.02 Å away) move about 0.15 Å inwards, and its 2 nearest Ag (at first 2.14 to 2.19 Å away) move about 0.35 Å inwards. At a charge of −2, its 2 nearest Pt (at first 2.02 Å away) move about 0.2 Å inwards, and its 2 nearest Ag (at first 2.14 to 2.19 Å away) move about 0.35 Å inwards.", "That near the conduction-band bottom, and at so high a charge, (−1/−2) may not lie in the gap at all, given the error of the correction for the cell's size.", "The remaining notes are on the crystal's structure and ground state.", "Learned potentials relaxed some other structures of this formula and put them higher, and DFT didn't calculate them, so one may still be lower."]}, "run_times": {"this_property": ["Our DFT code, r²SCAN single point (8 atoms, 96 k-points): 9 s on 4 vCPUs (Intel Xeon Platinum 8488C).", "Our DFT code, HSE06 single point with band energies (8 atoms, 150 k-points, bands at 5 k-points): 88 s on 16 vCPUs (AMD EPYC).", "Our DFT code, r²SCAN single point with band energies (8 atoms, 192 k-points, bands at 4 k-points): 9 s on 4 vCPUs (Intel Xeon).", "Our DFT code, r²SCAN DFPT Γ-point phonons, permittivity and Born charges with their ground state (8 atoms, 200 k-points, further k-points of its own for the field's response): 5 s on one H100 GPU.", "pydefect, finite-size charge corrections, 13 runs: 2 s each on 4 vCPUs (AMD EPYC), summing to 26 s.", "Its runs, timed or not, include those on the perfect crystal, and the semilocal search for the defect's structures."]}}